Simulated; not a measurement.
{"formula": "WNi15Al4", "space_group": "P4/mmm", "property": "relaxed structure and formation energy", "method": {"name": "r²SCAN", "program": "dft", "known_error": "On magnetic metals in our tests, it missed measured formation enthalpies by 0.08 eV per atom and volumes by 2% on average. Its competing phases and elements may have used any of our builds. Put on one zero, their energies agreed within 0.13 meV per atom in nine of ten, but about one magnetic run in fifty ended in another state."}, "notes": ["A learned potential took the relaxation's first steps, and DFT finished it. No distortion of lower symmetry was looked for, except any that an order of spins or orbitals brings, so the crystal may be unstable against one.", "The values with spin–orbit coupling rest on a further run, with no atom moved and the spins started along c. All the others leave it out.", "The hull is built from a list of measured and predicted phases of these elements, in the same method. Most of those were relaxed by a learned potential and then loosely by DFT, which in a few left the potential's cell as it was.", "In our tests the cohesive energies of 22 transition metals missed by 0.4 eV per atom on average, and a compound carries its elements' errors in proportion.", "The states at the Fermi level are averaged over about 0.1 eV.", "A label such as Ni1 counts that element's sites, in the structure's order.", "The formation energy is relative to bcc W, ferromagnetic fcc Ni and fcc Al.", "Our list of phases has no other structure of this formula, so none was compared."], "caution": "Some of these results are doubtful; see the notes after them.", "values": {"formation_energy_eV_per_atom": -0.357, "energy_above_hull_meV_per_atom": 1, "cohesive_energy_eV_per_atom": 4.96, "band_gap_eV": 0.0, "states_at_fermi_level_per_eV_per_atom": 0.43, "unenhanced_sommerfeld_coefficient_mJ_per_K2_per_mol_of_atoms": 1.01, "density_g_per_cm3": 8.78, "volume_Å3_per_atom": 11.09, "magnetic_order": "ferromagnetic", "kind_of_order_is_decided_in_this_method": false, "net_moment_μB_per_formula_unit": 2.03, "formation_energy_with_spin_orbit_eV_per_atom": -0.356, "band_gap_with_spin_orbit_eV": 0.0, "states_at_fermi_level_with_spin_orbit_per_eV_per_atom": 0.44, "dimensions_of_bonding": 3, "is_polar": false, "nearest_neighbours_Å": {"Ni–Al": 2.46, "Ni–Ni": 2.48, "W–Ni": 2.51}, "neighbours": {"W": "12 Ni at 2.51 Å [cuboctahedron]", "Ni1": "8 Ni at 2.51 Å and 4 W at 2.51 Å [cuboctahedron]", "Ni2, Ni3 and Ni4": "4 Al at 2.49 to 2.51 Å and 8 Ni at 2.48 to 2.51 Å [cuboctahedron]", "Ni5": "8 Ni at 2.51 Å, 2 W at 2.51 Å and 2 Al at 2.56 Å [cuboctahedron]", "Ni6": "4 Al (2 at 2.46 and 2 at 2.49 Å) and 8 Ni (2 at 2.48 and 6 at 2.51 Å) [cuboctahedron]", "Al1 and Al2": "12 Ni at 2.46 to 2.56 Å [cuboctahedron]"}, "shortest_distances_of_other_pairs_Å": {"Al–Al": 3.45, "W–W": 3.55, "W–Al": 3.62}, "lowest_mixture_of_other_formulas": [{"formula": "WNi9Al2", "space_group": "P4/mmm", "share_of_atoms": 0.6, "formation_energy_eV_per_atom": -0.315, "structure_is_from": "Alexandria"}, {"formula": "Ni3Al", "space_group": "Pm-3m", "share_of_atoms": 0.4, "formation_energy_eV_per_atom": -0.424, "structure_is_from": "the Materials Project"}], "energy_above_that_mixture_meV_per_atom": 1}, "structure": {"cell": {"a": 3.547, "c": 17.625}, "sites": [["W", "1a", 0, 0, 0], ["Ni", "1c", 0.5, 0.5, 0], ["Ni", "2e", 0, 0.5, 0.5], ["Ni", "2h", 0.5, 0.5, 0.201], ["Ni", "2h", 0.5, 0.5, 0.4003], ["Ni", "4i", 0, 0.5, 0.1005], ["Ni", "4i", 0, 0.5, 0.3018], ["Al", "2g", 0, 0, 0.2054], ["Al", "2g", 0, 0, 0.4009]], "relaxed_in": "r²SCAN", "before_relaxation": {"source": "a calculated one from the Alexandria database", "space_group": "P4/mmm", "cell": {"a": 3.588, "c": 17.811}, "sites": [["W", "1a", 0, 0, 0], ["Ni", "1c", 0.5, 0.5, 0], ["Ni", "2e", 0, 0.5, 0.5], ["Ni", "2h", 0.5, 0.5, 0.2009], ["Ni", "2h", 0.5, 0.5, 0.3999], ["Ni", "4i", 0, 0.5, 0.1004], ["Ni", "4i", 0, 0.5, 0.3015], ["Al", "2g", 0, 0, 0.2055], ["Al", "2g", 0, 0, 0.4011]]}}, "notes_on_the_results": {"notes": ["The relaxed crystal is itself among the listed phases, one from Alexandria.", "The magnetic order is undecided, since the lowest states are too close to rank with confidence. DFT often gives a metal weak moments that the real one lacks, so this one's may not be real."]}, "run_times": {"relaxation_and_ground_state": ["The learned potential PET-OMat, first guess at the structure, which DFT may not use (20 atoms): 7 s on 4 vCPUs (Intel Xeon).", "r²SCAN single point, 7 runs (20 atoms): from 17 s (144 k-points, light settings) to 52 s (162 k-points, spin-polarised, light settings) on 4 vCPUs (Intel Xeon), summing to 4.6 min.", "r²SCAN single point, 15 runs (spin-polarised): from 10 s (20 atoms, 144 k-points, light settings) to 2.8 min (40 atoms, 72 k-points, light settings) on 16 vCPUs, summing to 16 min.", "r²SCAN relaxation (20 atoms, 256 k-points, spin-polarised, 5 steps): 48 s on 16 vCPUs (Intel Xeon).", "r²SCAN single point, 8 runs (40 atoms, spin-polarised, light settings): from 2.7 min (72 k-points) to 17 min (81 k-points) on 16 vCPUs (Intel Xeon), summing to 67 min.", "r²SCAN single point with band energies (20 atoms, 968 k-points, bands at 130 k-points, spin-polarised): 81 s on 16 vCPUs (Intel Xeon).", "r²SCAN single point with density of states (20 atoms, 98 k-points, 784-point k-mesh for the density of states, spin-polarised): 35 s on 16 vCPUs (Intel Xeon).", "r²SCAN+SOC single point with density of states (20 atoms, 98 k-points, 784-point k-mesh for the density of states): 80 s on 16 vCPUs (Intel Xeon).", "Together these used 24 vCPU-hours."]}}